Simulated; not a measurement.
{"formula": "Ca2Zn2Al", "space_group": "Immm", "property": "orbital make-up of the electronic states", "method": {"name": "r²SCAN, with Löwdin's projections of the states", "program": "our DFT code", "known_error": "In our tests on 61 crystals, our DFT code and VASP agreed within 0.05 eV on a centre and 1 point on a share nine times in ten, but another choice of orbitals often changes a share by 10 to 60% of itself, and typically moves a centre by 0.1 eV, or by 0.3 for an early metal's d and 0.7 for a metal's p."}, "notes": ["Our DFT code projects the states on free atoms' orbitals, made orthogonal by Löwdin's method, and our own script averages over energy, so counts and shares are approximate.", "A shell's centre is the mean energy of the middle 80% of its filled states, over all its element's atoms, and its marks are the means around their 10% and 90% points. Its count includes its share of the bonds, so a formally empty shell has one too.", "In our tests against measurement (in arXiv:1505.05245 and arXiv:2007.11150), r²SCAN put the d states of Zn and Cd 1.6 to 3.2 eV too high.", "Energies are from the Fermi level, and states are counted down to −17 eV. A shell may have gaps between its marks, so its centre is a mean and needn't be a level. Weight in a distant band can pull a mark far out, and the centre too.", "Densities of states are of both spins, and are converged to about 5%, except beside narrow peaks and in dips. Those at the Fermi level are averaged over about 0.1 eV, so beside a steep edge they take in its tail.", "The rest of the states lies in shells that aren't named, such as most elements' outer s, or in no orbital, as between the atoms. Most metals' empty p shells aren't projected on, so their neighbours' counts and shares take in part of that weight.", "The empty d shell of Ca is projected on for the shares, and not for the counts.", "The d shell of Ca is wide enough to take in part of the neighbours' states, so its weight at the Fermi level can be too high."], "caution": "The crystal's structure or ground state is in some doubt; see the notes after the results.", "values": {"filled_shells": {"Zn 3d": {"electrons_per_atom": 10.0, "centre_eV": -7.45, "lower_mark_eV": -7.7, "upper_mark_eV": -7.2}, "Al 3p": {"electrons_per_atom": 3.7, "centre_eV": -2.03, "lower_mark_eV": -5.5, "upper_mark_eV": -0.5}}, "states_at_the_fermi_level_per_eV_per_atom": 0.41, "mean_states_per_eV_per_atom_in_ranges_from_the_fermi_level": {"−1.5 to 0 eV": 0.49, "−0.3 to 0 eV": 0.5, "0 to 0.3 eV": 0.38, "0 to 1.5 eV": 0.58}, "shares_at_the_fermi_level_percent": {"Ca 3d": 45, "Al 3p": 19, "Zn 3d": 1, "the rest": 35}, "states_at_the_fermi_level_per_eV_per_atom_of_its_element": {"Ca 3d": 0.46, "Zn 3d": 0.007, "Al 3p": 0.4}}, "structure": {"cell": {"a": 4.425, "b": 5.457, "c": 9.452}, "sites": [["Ca", "4i", 0, 0, 0.3034], ["Zn", "4g", 0, 0.2609, 0], ["Al", "2b", 0, 0.5, 0.5]], "relaxed_in": "r²SCAN", "starting_structure": "a guess, made by putting other elements into another crystal's structure, and relaxing or resizing it with learned potentials"}, "ground_state": {"method": "r²SCAN", "program": "our DFT code", "energy_above_hull_meV_per_atom": 0, "magnetic_order": "none"}, "notes_on_the_results": {"notes": ["Within 1.5 eV of the Fermi level the density of states, per eV and atom and averaged over about 0.1 eV, is highest (0.89) at +1.25 eV. Within 1.5 eV of the Fermi level it is lowest (0.37) at +0.15 eV.", "The remaining notes are on the crystal's structure and ground state.", "Learned potentials relaxed some other structures of this formula and put them higher, and DFT didn't calculate them, so one may still be lower."]}, "run_times": {"this_property": ["Our DFT code, r²SCAN single point with density of states, 2 runs (5 atoms, 9×9×9 k-mesh, 16×16×16 k-mesh for the density of states): 15 s each on 16 vCPUs (AMD EPYC).", "Of these, the runs added for the analysis of the shells (methods run: r²SCAN) used 4.0 vCPU-minutes.", "Of these, the runs added for the analysis of the Fermi level (methods run: r²SCAN) used 4.0 vCPU-minutes.", "A calculation may also rest on runs that weren't added for it."]}}